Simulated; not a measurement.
{"formula": "BaSe", "space_group": "Fm-3m", "property": "the elastic constants, and the bulk, shear and Young's moduli", "method": {"name": "small strains, starting from the crystal as relaxed in r²SCAN+rVV10", "program": "our DFT code", "run_in": "r²SCAN+rVV10", "as_run": ["Our DFT code strained the relaxed crystal, in r²SCAN+rVV10."], "in_general": "The cell is strained slightly along each independent direction, its atoms are relaxed, and the elastic constants are read from the stresses, in the ground state's own method and magnetic order. The moduli are Hill's means for a dense polycrystal at 0 K. They say how a perfect crystal gives at first, and nothing of when it yields or breaks. Our DFT code, VASP or ABINIT gives the forces and stresses, and our own scripts fit the constants to them. Outside our DFT code they also relax the atoms, and they correct VASP's stress for its cutoff."}, "notes": ["Our DFT code strained the relaxed crystal, in r²SCAN+rVV10."], "values": {"bulk_modulus_in_GPa": 41, "shear_modulus_in_GPa": 24, "Young's_modulus_in_GPa": 59}, "structure": {"cell": {"a": 6.608}, "sites": [["Ba", "4a", 0, 0, 0], ["Se", "4b", 0.5, 0.5, 0.5]], "relaxed_in": "r²SCAN+rVV10", "starting_structure": "a measured one from the Crystallography Open Database"}, "notes_on_the_results": {"notes": ["Elastic constants in GPa (atoms relaxed under strains of about 1%): C₁₁ = 95.4, C₁₂ = 13.4, C₄₄ = 16.0.", "A polycrystal, by Hill's mean: bulk modulus 40.8 GPa, shear modulus 23.6 GPa, Young's modulus 59.4 GPa, Poisson's ratio 0.26."]}, "run_times": {"this_calculation": ["Our DFT code, r²SCAN+rVV10 relaxation in a fixed cell for the elastic constants, 2 runs (2 atoms, 6×6×6 k-mesh, 1 step): 5 to 6 s each on 4 vCPUs (Intel Xeon)."]}}